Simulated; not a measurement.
{"formula": "NaCe3Se4", "space_group": "Pm-3m", "property": "Bader charges", "method": {"name": "r²SCAN+rVV10, with Bader's analysis of the density", "program": "our DFT code", "known_error": "In our tests on over 100 crystals, our DFT code's and VASP's mean charges of an element differed by 0.01 e in the median, and by about 0.3 e at most, in perchlorates, where our DFT code's match a calculation with all the electrons."}, "notes": ["Sites are numbered by element in the order of the structure's list, and are given only where an element's atoms differ by 0.05 e or more.", "A Bader charge is not an oxidation state: in a salt it's usually smaller, and in an alloy it also counts how the atoms share the space.", "Our own script averages the atoms' charges, and gives any maximum of the density on a bond between two like atoms of a non-metal or metalloid to those atoms.", "Electrons between the atoms, as in an electride, count as an atom's unless the density has a maximum there.", "The remaining notes are on the crystal's structure and ground state.", "r²SCAN leaves the 4f electron of trivalent Ce at the Fermi level, which can make an insulator a metal. A partly filled 4f shell has several states in r²SCAN, and a calculation can end in one that is up to 0.1 eV per atom above the lowest.", "r²SCAN+rVV10 can give a metal moments that are too large, or that the real one lacks, and can choose the wrong order."], "structure": {"cell": {"a": 5.992}, "sites": [["Na", "1a", 0, 0, 0], ["Ce", "3c", 0, 0.5, 0.5], ["Se", "1b", 0.5, 0.5, 0.5], ["Se", "3d", 0.5, 0, 0]], "relaxed_in": "r²SCAN+rVV10", "starting_structure": "a calculated one from the Alexandria database"}, "values": {"mean_charges_e": {"Na": 0.85, "Ce": 1.62, "Se": -1.43}, "charges_of_unlike_sites_e": {"Se1": -1.48, "Se2": -1.41}, "mean_basin_volumes_Å3": {"Na": 9.2, "Ce": 22.2, "Se": 34.9}}, "ground_state": {"method": "r²SCAN+rVV10", "program": "our DFT code", "energy_above_hull_meV_per_atom": 14, "magnetic_order": "antiferromagnetic", "kind_of_order_is_decided_in_this_method": false}, "notes_on_the_results": {"notes": ["The remaining notes are on the crystal's structure and ground state.", "The crystal lies 14 meV per atom above another structure of this formula, one from Alexandria in space group Pm-3m, which starts out like this one and relaxes to a lower minimum."]}, "run_times": {"this_property": ["Our DFT code, r²SCAN+rVV10 single point with Bader charges (16 atoms, 6×6×6 k-mesh, spin-polarised): 9.3 min on 16 vCPUs (Intel Xeon)."]}}